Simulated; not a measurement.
{"formula": "CaMoO4", "space_group": "I4_1/a", "property": "the optical frequencies, with the atoms that move in each", "method": {"name": "lattice dynamics at Γ, starting from the crystal as relaxed in LAK", "program": "VASP 6.6.1", "run_in": "LAK", "as_run": ["VASP calculated the vibrations at Γ from displacements in LAK, for the relaxed crystal."], "in_general": "The harmonic frequencies at the zone centre of the primitive cell are calculated in the ground state's own method and magnetic order, for a metal or an insulator. They leave out the longitudinal shift, anharmonicity and the rest of the zone, so they can't show that a crystal is stable. Against 15 or more crystals' measurements, r²SCAN's and HSE06's highest frequency was typically 2 or 3% off, more if soft. Our DFT code gives the force constants, or VASP the forces on displaced atoms, from which our own scripts take them. The scripts impose the crystal's symmetry and the acoustic sum rule, and find the modes."}, "notes": ["VASP calculated the vibrations at Γ from displacements in LAK, for the relaxed crystal."], "values": {"lowest_optical_vibration_at_Γ_in_cm⁻¹": 122, "highest_vibration_at_Γ_without_the_longitudinal_shift_in_cm⁻¹": 886}, "structure": {"origin_choice": 2, "cell": {"a": 5.245, "c": 11.461}, "sites": [["Ca", "4a", 0, 0.25, 0.125], ["Mo", "4b", 0, 0.25, 0.625], ["O", "16f", 0.1493, 0.0068, 0.7093]], "relaxed_in": "LAK", "starting_structure": "a measured one from the Crystallography Open Database"}, "notes_on_the_results": {"notes": ["Optical vibrations at Γ in cm⁻¹, each with the element that has the largest share of its kinetic energy: 122 (72% Mo), 150 (×2, 61% Mo), 158 (×2, 95% O), 195 (70% Ca), 195 (×2, 85% Ca), 208 (×2, 75% Ca), 212 (100% O), 220 (93% Ca), 256 (83% O), 269 (100% O), 273 (×2, 89% O), 320 (×2, 85% O), 324 (100% O), 331 (97% O), 399 (95% O), 408 (×2, 93% O), 428 (100% O), 433 (96% O), 764 (83% O), 783 (×2, 80% O), 784 (×2, 78% O), 838 (78% O), 885 (100% O), 886 (100% O). In a polar crystal these are the transverse frequencies.", "Each element's frequency in cm⁻¹, if one of its atoms moved in every primitive cell, all in step, with the other atoms held, as a root mean square over sites and directions: Ca 200, Mo 390 and O 505. The root mean square of all the frequencies at Γ, with the three acoustic ones as zero, is 450 cm⁻¹."]}, "run_times": {"this_calculation": ["VASP, LAK forces in one displaced cell for Γ phonons, 10 runs (12 atoms, 75 k-points): 86 s to 4.7 min each on 16 vCPUs, summing to 24 min."]}}